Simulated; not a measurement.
{"film": "amorphous Ga–Zn oxide (Ga:Zn = 1:1)", "defect": "an oxygen vacancy", "series": "Oxygen vacancies in amorphous Ga–Zn oxide (Ga:Zn = 1:1), from site to site", "method": "Plane-wave PAW DFT in our DFT code, at the one k-point (¼, ¼, ¼) and at the film's own fixed lattice. r²SCAN found the structures, with the middle of a smooth cutoff at 330 eV in the searches and then at 540 eV. HSE06, DD-PBE0 and HISS are single points at those structures, at 510 eV. DD-PBE0 has 1/ε∞ = 0.306 of exact exchange, by the film's calculated ε∞, and HISS is a double range-separated hybrid. An even number of electrons was relaxed without spin, and then tested for a lower magnetic state in r²SCAN, but in the hybrids only at saddles with a narrow gap. \"HSE06, relaxed\" is no single point, but has each structure converged again in HSE06. At each charge DFT relaxed starting structures about the site, and for a full shell that stayed there a learned potential proposed more. The lowest form at the site was taken, which needn't be the lowest in the cell. Where hops were searched, it then settled, step by step, into any lower minimum that it reaches with its electrons kept, either over less than 0.2 eV or, if that minimum is no hop away, by a way no higher than its lowest hop. Values are for the settled form unless they say otherwise. A vacancy lies at that O site of the perfect film which is left over when all O are matched to those by the least movement, so it can move while trapped electrons stay on some of the same metals. An ionised one often settles at another site, and its main level then includes that move. Annealing, which wasn't done, would let an ionised one find lower sites and the glass close up further about it, and so raise its levels. A formation energy has the Fermi level at the conduction edge, counts O from ½O₂ and H from ½H₂ at rest, and has Kumagai and Oba's correction for a charge's images. A level (q/q′) is the Fermi level at which those charges tie. Levels are counted from the same method's conduction edge in the perfect cell, with its atoms at rest, so a negative one is in the gap and a positive one in the band. That edge is at Γ, from a 2×2×2 mesh. Electrons that spread over more than a quarter of the atoms are the band's, and give no value. Atoms' shares and charges, lengths and harmonic wavenumbers are r²SCAN's. A free energy adds the ideal gas and three modes for each atom that comes or goes, and no other change in the film's vibrations or edges. To see whether the glass itself had relaxed, each full shell's form was undone, with any missing O put back in the best of up to 25 holes. A form one hop away wasn't, and may include such a gain. It's the end of one of the lowest few hops, and others may end lower. In, Ga and Zn count as bonded to O within 2.65, 2.35 and 2.5 Å, and to H within 2.45, 2.2 and 2.25. A bond to O is broken or made if it passes that by 0.15 Å on both sides. Coordinates are in Å from the O, the vacant site, the H or the middle of two H.", "film's_making": "The film is modelled by 8 cubic, periodic and stoichiometric cells of 162 atoms, with no surface and no hydrogen of their own. A learned potential cooled each from a melt, at 10 K/ps from 1,900 to 700 K, at no pressure. r²SCAN relaxed the cells to zero pressure, though a cube keeps a shear stress of about 1 GPa, and aged them: it put a vacancy (neutral, and +2) or a proton at each O, or a hydride beside each metal atom, relaxed, undid that and relaxed again, and kept any form that was over 0.04 eV lower with no O–O or metal–metal bond. A wider search can still find lower ones. A sputtered or ALD film isn't made so, and its structure may differ.", "known_errors": "At 34 sites r²SCAN's search was repeated with twice the effort and another seed. Of their 60 forms, 49 kept their energy within 0.05 eV. Seven came out lower, by up to 0.4 eV (about 30% of r²SCAN's gap), and four higher, by up to 0.75. Forms in five compositions were relaxed again in cells eight times as large, in r²SCAN at the lower cutoff and with no new search. Some bare vacancies then gave their electrons to the band, and fell by 0.4 to 1.5 eV (30% of r²SCAN's gap or more), so the small cell can hold forms that a film wouldn't. They were all three neutral ones whose filled level lay within 0.3 eV of the conduction edge, three of 13 from there to 0.7, and seven of nine at +1 within 0.6, but none of 13 deeper forms. With electrons kept at the defect, 39 levels moved by 0.05 eV (root mean square; 4% of that gap), and 81 formation energies by 0.06, but 20 others, in which more than five atoms move over 0.5 Å, by 0.18 (15%). At the same structures, 16 r²SCAN levels differed in VASP by 0.04 eV, and 40 formation energies by 0.07 (root mean squares; 3 and 5% of the gap). From each method's conduction edge, 29 levels lay on average 0.57 eV higher in r²SCAN than in the RPA with G₀W₀'s edge, and 0.40 higher in HSE06 (19 and 14% of G₀W₀'s gap). DD-PBE0's and HISS's differed from the RPA's by 2 and 5% of it (root mean squares), though their gaps are 17% wider. Where the ionised vacancy barely stays at its site, how far it settles depends on the search. ", "lab_check": "We found no measured thermodynamic level or formation energy of this defect in an amorphous film, so those and their trends with composition are unchecked. In crystalline ZnO, each method makes the vacancy deep, with no stable +1 charge, as is observed. Its filled level's depth there was 32% (1.0 eV) less than its absorption peak's energy in HSE06, which misses our bar of 0.8 eV, and 9 to 11% less in DD-PBE0 and HISS. With no bar set, 53 neutral vacancies' filled levels in amorphous InGaZnO₄ were compared with the mean optical depths of states in two sorts of transistor, which were put down to vacancies only by comparison with DFT. On average HSE06's were 17 and 31% too shallow, DD-PBE0's 36 and 13% too deep, and HISS's within 15%. HSE06's gap of amorphous InGaZnO₄ is 21% under measured ones, and DD-PBE0's and HISS's are 8 to 9% over.", "cell": {"atoms": "Ga36 Zn36 O90", "side_Å": 12.65, "film's_density_g/cm³": 5.17}, "site": "cell 8, site 152 (Ga2Zn), an O that was chosen at random, apart from its cell's others", "that_O_in_the_perfect_film": {"its_metals_(and_how_many_O_each_has)": "Ga at 1.84 Å (4 O), Ga at 1.86 Å (4 O), Zn at 1.94 Å (4 O)", "Bader_charge_e": -1.32, "electron's_potential_energy_over_the_mean_at_O_eV": 0.06, "atoms_within_3.5_Å_xyz": "O 0.00 0.00 0.00; Ga -1.59 0.90 0.18; Ga 0.68 -0.45 -1.67; Zn 1.25 -0.47 1.41; O 2.58 0.74 0.80; O 1.65 -1.93 -1.31; O -1.89 1.64 -1.47; O -2.81 -0.30 0.74; O 1.72 1.00 -2.22; Zn 2.17 1.99 -0.59; O -1.56 2.20 1.48; O -0.55 -0.86 -2.98; O 1.59 -2.54 1.38; O 0.58 3.22 -0.39; O -0.81 -3.09 -0.89; Zn -2.16 0.10 -2.56; Ga 0.88 -3.34 -0.22"}, "cell's_gap_eV": {"r²SCAN": 1.34, "HSE06": 2.56, "DD-PBE0": 3.82, "HISS": 3.46, "HSE06, relaxed": 2.6}, "calculated_static_permittivity_in_the_correction": 10.8, "charges": [{"charge": "+2", "starting_structures": "28, of which 6 went to another place or bonding", "has_settled_at_another_O_site": {"its_metals_(and_how_many_O_each_has)": "Zn at 1.91 Å (4 O), Ga at 1.93 Å (5 O), Ga at 2.05 Å (5 O), Zn at 2.25 Å (5 O)", "Bader_charge_e": -1.32, "electron's_potential_energy_over_the_mean_at_O_eV": 0.75}, "from_the_chosen_site_Å": 5.09, "film's_change": {"furthest_move": "O by 3.04 Å", "move_over_0.5_Å": "5 O and 2 Zn", "bonds_broken": "2 Ga–O and 6 Zn–O", "bonds_made": "3 Ga–O and 5 Zn–O"}, "atoms_within_3.5_Å_xyz": "Ga -1.53 -1.52 0.16; O -1.43 -0.40 1.61; O 1.49 1.74 -0.07; Zn -0.36 2.36 -0.02; Zn 1.52 -1.87 -0.54; Ga 1.91 0.84 1.49; O 2.09 -1.02 1.15; O -0.20 -2.57 -0.49; O -2.60 -0.91 -1.27; O 0.70 1.21 2.78; O -1.16 2.20 -1.88; O 2.23 -0.96 -2.09; Ga -0.39 -0.26 3.17; O -1.98 2.59 0.88", "formation_energy_eV": {"r²SCAN": 3.08, "HSE06": 3.41, "DD-PBE0": 4.49, "HISS": 4.38, "HSE06, relaxed": 3.43}, "of_which_the_images'_correction_in_r²SCAN_eV": 0.57, "formation_energy_at_the_chosen_site,_before_it_settles_eV": {"r²SCAN": 4.21, "HSE06": 4.58, "DD-PBE0": 5.71, "HISS": 5.63, "HSE06, relaxed": 4.6}}, {"charge": "+1", "starting_structures": "3, of which 1 gave electrons to the conduction band", "trapped_electrons": {"in_a_bond_whose_level_is_mixed_with_r²SCAN's_highest_valence_state,_or_lies_under_it": "Ga with 3 O (and gains 0.48 e), Zn with 3 O (and gains 0.24 e)", "closest_of_those_metals": "Ga–Zn at 2.68 Å, against 3.38 in the perfect film"}, "film's_change": {"furthest_move": "O by 1.43 Å", "move_over_0.5_Å": "2 O, 2 Zn and 1 Ga", "bonds_broken": "2 Zn–O", "bonds_made": "1 Ga–O and 2 Zn–O"}, "trapped_electrons'_Kohn–Sham_level_eV": {"HSE06": -2.51, "DD-PBE0": -3.69, "HISS": -3.25, "HSE06, relaxed": -2.42}, "formation_energy_eV": {"r²SCAN": 4.51, "HSE06": 4.76, "DD-PBE0": 5.39, "HISS": 5.53, "HSE06, relaxed": 4.77}, "of_which_the_images'_correction_in_r²SCAN_eV": 0.16}, {"charge": "0", "starting_structures": "28", "trapped_electrons": {"in_a_bond_whose_level_is_mixed_with_r²SCAN's_highest_valence_state,_or_lies_under_it": "Ga with 3 O (and gains 0.73 e), Zn with 3 O (and gains 0.46 e)", "closest_of_those_metals": "Ga–Zn at 2.39 Å, against 3.38 in the perfect film"}, "film's_change": {"furthest_move": "O by 1.33 Å", "move_over_0.5_Å": "1 O, 1 Ga and 1 Zn", "bonds_broken": "1 Zn–O", "bonds_made": "1 Ga–O and 1 Zn–O"}, "atoms_within_3.5_Å_xyz": "Ga -1.10 0.42 0.73; O -0.86 0.82 -1.21; Zn 1.02 -0.38 1.48; Ga 0.54 -0.35 -1.87; O 1.52 -1.70 -1.22; O 2.53 0.63 0.82; O -2.78 -0.28 0.59; O -1.53 2.16 1.38; O 1.68 1.12 -2.27; Zn 2.32 1.94 -0.53; Zn -2.20 0.00 -2.36; O -0.87 -3.00 -0.90; O 0.70 3.16 -0.42; Zn -0.05 2.47 -2.16; O 1.58 -2.52 1.41; Ga 0.81 -3.23 -0.19; O -0.64 -0.96 -3.14", "trapped_electrons'_Kohn–Sham_level_eV": {"HSE06": -2.09, "DD-PBE0": -3.21, "HISS": -2.7, "HSE06, relaxed": -2.1}, "formation_energy_eV": {"r²SCAN": 3.55, "HSE06": 3.42, "DD-PBE0": 3.54, "HISS": 3.86, "HSE06, relaxed": 3.42}}], "level_(+2/0)_from_the_conduction_edge_eV": {"r²SCAN": 0.23, "HSE06": 0.01, "DD-PBE0": -0.48, "HISS": -0.26, "HSE06, relaxed": -0.01}, "stable_charge_at_the_conduction_edge,_before_any_hop": {"r²SCAN": "+2", "HSE06": "+2", "DD-PBE0": "0", "HISS": "0", "HSE06, relaxed": "0"}, "those_methods_agree_on_it": false, "levels_with_every_charge_at_the_chosen_site_eV": {"(+2/0)": {"r²SCAN": -0.33, "HSE06": -0.58, "DD-PBE0": -1.09, "HISS": -0.89, "HSE06, relaxed": -0.59}, "(+2/+1)": {"r²SCAN": 0.31, "HSE06": 0.18, "DD-PBE0": -0.32, "HISS": -0.11, "HSE06, relaxed": 0.17}, "(+1/0)": {"r²SCAN": -0.97, "HSE06": -1.34, "DD-PBE0": -1.85, "HISS": -1.67, "HSE06, relaxed": -1.35}}, "correlation_energy_U_there,_the_second_electron's_level_less_the_first's_eV": {"r²SCAN": -1.27, "HSE06": -1.51, "DD-PBE0": -1.54, "HISS": -1.56, "HSE06, relaxed": -1.51}, "note_on_the_runs": "A run of rough relaxations has up to four, with the time of all and the steps of the longest.", "run_times": ["rough r²SCAN relaxations of a search, in our DFT code, 41 runs (161 to 162 atoms): 56 to 1,501 s each on 4 vCPUs (AMD EPYC, Intel Xeon).", "relaxations with a learned potential, and not DFT, 2 runs (161 atoms): 5 to 6 s each on one shared H100.", "r²SCAN relaxation and single point, in our DFT code, 7 runs (161 to 162 atoms): 194 to 637 s each on 8 vCPUs (AMD EPYC, Intel Xeon).", "single points in HSE06, DD-PBE0, HISS, with the search for lower states, in our DFT code, 3 runs (161 to 162 atoms): 38 to 40 s each on one H100.", "HSE06 relaxation and single point, in our DFT code, 3 runs (161 to 162 atoms): 20 to 25 s each on one H100.", "single points in HSE06, DD-PBE0, HISS, with the search for lower states, in our DFT code, 2 runs (161 atoms): 1,699 to 5,342 s each on 16 vCPUs (AMD EPYC, Intel Xeon).", "HSE06 relaxation and single point, in our DFT code, 2 runs (161 atoms): 674 to 5,511 s each on 16 vCPUs (Intel Xeon).", "the molecule O₂ in each method, in our DFT code (2 atoms): 79 s on one H200.", "r²SCAN force constants by finite differences, in our DFT code (162 atoms): 182 s on 8 vCPUs (AMD EPYC).", "single points in r²SCAN, HSE06, DD-PBE0, HISS, with the search for lower states, in our DFT code (162 atoms): 129 s on one H100.", "single points in HSE06, with the search for lower states, in our DFT code (162 atoms): 43 s on one H100."]}